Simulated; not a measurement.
{"series": "Core levels after adsorption of AlCl3 on TiN(111)", "what_changes": "how the surface is ended", "about": "These values are gathered from the members' own records, and the series may have further members that aren't given here. A pair of members is compared in the methods that have both. The methods disagree on it if two put it in opposite orders, each by more than any stated margin, and it's otherwise too close to tell if one is within that margin. Signs are counted likewise. A percentage is null where the mean size is within the margin. Agreement between methods doesn't show that they're right.", "quantities": [{"quantity": "Al 2p3/2 binding energy from the Fermi level, in eV", "methods_and_checks": ["Plane-wave PAW DFT in VASP 6.6.1, as the difference of total energies with and without a core hole, corrected on a surface for the hole's periodic images. Each functional takes the same structure, which r²SCAN+rVV10 in our DFT code relaxed, mostly from a learned potential's proposal. Each element's binding energies are tied to one measured line, so the functionals' agreement on their size shows little, and it's their changes between members that test them. The runs have a frozen core, and on our test molecules r²SCAN's 2p shifts of Al, Si, P and S were on average 6 to 7% larger than all-electron PySCF's, by up to 0.6 eV, and some metals' were off by as large a share or more. A small shift whose initial- and final-state parts nearly cancel can be off by a larger one. A member with unlike atoms of an element gives the sort that its note names. Unless the quantity names an element, that atom can be of another element from one member to the next, as the one that binds comes first. Outside metals each face has its own zero, its vacuum level, so a change of binding energy between faces includes that of their potentials, and spectra wouldn't show it as it stands. Members can differ in their site and coverage, and their own records have the known errors."], "members": [{"member": "TiN(111), with a full layer of NH in the places of the next N", "note": "2p3/2 of Al in AlCl3, bonded to 3 Cl, and to N of the surface; its sort is unchecked against measurements", "r²SCAN": 74.58, "RPBE": 74.4, "PBEsol": 74.3}, {"member": "TiN(111), with a full layer of O in the places of the next N, and H on one O in three", "note": "2p3/2 of Al in AlCl3, bonded to 3 Cl, and to O of the surface; its sort is unchecked against measurements", "r²SCAN": 75.35, "RPBE": 75.17, "PBEsol": 75.04}], "agreement": {"margin": 0.1, "all methods": {"on_each_member's_sign": {"agree": 2, "disagree": 0}, "on_each_pair's_order": {"agree": 1, "disagree": 0}}, "RPBE against r²SCAN": {"on_each_member's_sign": {"agree": 2, "disagree": 0}, "on_each_pair's_order": {"agree": 1, "disagree": 0}, "mean_difference": -0.18, "mean_absolute_difference_as_percent_of_the_mean_size": 0.2, "mean_absolute_difference_in_changes_between_members_as_percent_of_their_mean_size": 0.0}, "PBEsol against r²SCAN": {"on_each_member's_sign": {"agree": 2, "disagree": 0}, "on_each_pair's_order": {"agree": 1, "disagree": 0}, "mean_difference": -0.295, "mean_absolute_difference_as_percent_of_the_mean_size": 0.4, "mean_absolute_difference_in_changes_between_members_as_percent_of_their_mean_size": 3.9}}}, {"quantity": "shift from free AlCl3's Al bonded to 3 Cl, in eV", "methods_and_checks": ["Plane-wave PAW DFT in VASP 6.6.1, as the difference of total energies with and without a core hole, corrected on a surface for the hole's periodic images. Each functional takes the same structure, which r²SCAN+rVV10 in our DFT code relaxed, mostly from a learned potential's proposal. Each element's binding energies are tied to one measured line, so the functionals' agreement on their size shows little, and it's their changes between members that test them. The runs have a frozen core, and on our test molecules r²SCAN's 2p shifts of Al, Si, P and S were on average 6 to 7% larger than all-electron PySCF's, by up to 0.6 eV, and some metals' were off by as large a share or more. A small shift whose initial- and final-state parts nearly cancel can be off by a larger one. A member with unlike atoms of an element gives the sort that its note names. Unless the quantity names an element, that atom can be of another element from one member to the next, as the one that binds comes first. Outside metals each face has its own zero, its vacuum level, so a change of binding energy between faces includes that of their potentials, and spectra wouldn't show it as it stands. Members can differ in their site and coverage, and their own records have the known errors."], "members": [{"member": "TiN(111), with a full layer of NH in the places of the next N", "note": "2p3/2 of Al in AlCl3, bonded to 3 Cl, and to N of the surface; counted from free AlCl3's Al bonded to 3 Cl; its sort is unchecked against measurements", "r²SCAN": -5.62, "RPBE": -5.6, "PBEsol": -5.56}, {"member": "TiN(111), with a full layer of O in the places of the next N, and H on one O in three", "note": "2p3/2 of Al in AlCl3, bonded to 3 Cl, and to O of the surface; counted from free AlCl3's Al bonded to 3 Cl; its sort is unchecked against measurements", "r²SCAN": -3.81, "RPBE": -3.87, "PBEsol": -3.81}], "agreement": {"margin": 0.1, "all methods": {"on_each_member's_sign": {"agree": 2, "disagree": 0}, "on_each_pair's_order": {"agree": 1, "disagree": 0}}, "RPBE against r²SCAN": {"on_each_member's_sign": {"agree": 2, "disagree": 0}, "on_each_pair's_order": {"agree": 1, "disagree": 0}, "mean_difference": -0.02, "mean_absolute_difference_as_percent_of_the_mean_size": 0.8, "mean_absolute_difference_in_changes_between_members_as_percent_of_their_mean_size": 4.4}, "PBEsol against r²SCAN": {"on_each_member's_sign": {"agree": 2, "disagree": 0}, "on_each_pair's_order": {"agree": 1, "disagree": 0}, "mean_difference": 0.03, "mean_absolute_difference_as_percent_of_the_mean_size": 0.6, "mean_absolute_difference_in_changes_between_members_as_percent_of_their_mean_size": 3.3}}}, {"quantity": "Cl 2p3/2 binding energy from the Fermi level, in eV", "methods_and_checks": ["Plane-wave PAW DFT in VASP 6.6.1, as the difference of total energies with and without a core hole, corrected on a surface for the hole's periodic images. Each functional takes the same structure, which r²SCAN+rVV10 in our DFT code relaxed, mostly from a learned potential's proposal. Each element's binding energies are tied to one measured line, so the functionals' agreement on their size shows little, and it's their changes between members that test them. The runs have a frozen core, and on our test molecules r²SCAN's 2p shifts of Al, Si, P and S were on average 6 to 7% larger than all-electron PySCF's, by up to 0.6 eV, and some metals' were off by as large a share or more. A small shift whose initial- and final-state parts nearly cancel can be off by a larger one. A member with unlike atoms of an element gives the sort that its note names. Unless the quantity names an element, that atom can be of another element from one member to the next, as the one that binds comes first. Outside metals each face has its own zero, its vacuum level, so a change of binding energy between faces includes that of their potentials, and spectra wouldn't show it as it stands. Members can differ in their site and coverage, and their own records have the known errors."], "members": [{"member": "TiN(111), with a full layer of NH in the places of the next N", "note": "2p3/2 of Cl in AlCl3, bonded to Al; its sort is unchecked against measurements", "r²SCAN": 199.19, "RPBE": 199.13, "PBEsol": 199.16}, {"member": "TiN(111), with a full layer of O in the places of the next N, and H on one O in three", "note": "2p3/2 of Cl in AlCl3, bonded to Al; its sort is unchecked against measurements", "r²SCAN": 199.62, "RPBE": 199.6, "PBEsol": 199.59}], "agreement": {"margin": 0.1, "all methods": {"on_each_member's_sign": {"agree": 2, "disagree": 0}, "on_each_pair's_order": {"agree": 1, "disagree": 0}}, "RPBE against r²SCAN": {"on_each_member's_sign": {"agree": 2, "disagree": 0}, "on_each_pair's_order": {"agree": 1, "disagree": 0}, "mean_difference": -0.04, "mean_absolute_difference_as_percent_of_the_mean_size": 0.0, "mean_absolute_difference_in_changes_between_members_as_percent_of_their_mean_size": 9.3}, "PBEsol against r²SCAN": {"on_each_member's_sign": {"agree": 2, "disagree": 0}, "on_each_pair's_order": {"agree": 1, "disagree": 0}, "mean_difference": -0.03, "mean_absolute_difference_as_percent_of_the_mean_size": 0.0, "mean_absolute_difference_in_changes_between_members_as_percent_of_their_mean_size": 0.0}}}, {"quantity": "shift from free AlCl3's Cl bonded to Al, in eV", "methods_and_checks": ["Plane-wave PAW DFT in VASP 6.6.1, as the difference of total energies with and without a core hole, corrected on a surface for the hole's periodic images. Each functional takes the same structure, which r²SCAN+rVV10 in our DFT code relaxed, mostly from a learned potential's proposal. Each element's binding energies are tied to one measured line, so the functionals' agreement on their size shows little, and it's their changes between members that test them. The runs have a frozen core, and on our test molecules r²SCAN's 2p shifts of Al, Si, P and S were on average 6 to 7% larger than all-electron PySCF's, by up to 0.6 eV, and some metals' were off by as large a share or more. A small shift whose initial- and final-state parts nearly cancel can be off by a larger one. A member with unlike atoms of an element gives the sort that its note names. Unless the quantity names an element, that atom can be of another element from one member to the next, as the one that binds comes first. Outside metals each face has its own zero, its vacuum level, so a change of binding energy between faces includes that of their potentials, and spectra wouldn't show it as it stands. Members can differ in their site and coverage, and their own records have the known errors."], "members": [{"member": "TiN(111), with a full layer of NH in the places of the next N", "note": "2p3/2 of Cl in AlCl3, bonded to Al; counted from free AlCl3's Cl bonded to Al; its sort is unchecked against measurements", "r²SCAN": -4.81, "RPBE": -4.82, "PBEsol": -4.74}, {"member": "TiN(111), with a full layer of O in the places of the next N, and H on one O in three", "note": "2p3/2 of Cl in AlCl3, bonded to Al; counted from free AlCl3's Cl bonded to Al; its sort is unchecked against measurements", "r²SCAN": -3.33, "RPBE": -3.39, "PBEsol": -3.3}], "agreement": {"margin": 0.1, "all methods": {"on_each_member's_sign": {"agree": 2, "disagree": 0}, "on_each_pair's_order": {"agree": 1, "disagree": 0}}, "RPBE against r²SCAN": {"on_each_member's_sign": {"agree": 2, "disagree": 0}, "on_each_pair's_order": {"agree": 1, "disagree": 0}, "mean_difference": -0.035, "mean_absolute_difference_as_percent_of_the_mean_size": 0.9, "mean_absolute_difference_in_changes_between_members_as_percent_of_their_mean_size": 3.4}, "PBEsol against r²SCAN": {"on_each_member's_sign": {"agree": 2, "disagree": 0}, "on_each_pair's_order": {"agree": 1, "disagree": 0}, "mean_difference": 0.05, "mean_absolute_difference_as_percent_of_the_mean_size": 1.2, "mean_absolute_difference_in_changes_between_members_as_percent_of_their_mean_size": 2.7}}}]}